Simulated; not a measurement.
{"formula": "Cs2KNaSe2", "space_group": "Ibam", "property": "relaxed structure and formation energy", "method": {"name": "r²SCAN+rVV10", "program": "dft"}, "notes": ["A learned potential took the relaxation's first steps, and DFT finished it. No distortion of lower symmetry was looked for, except any that an order of spins or orbitals brings, so the crystal may be unstable against one.", "The hull is built from a list of measured and predicted phases of these elements, in the same method. Most of those were relaxed by a learned potential and then loosely by DFT, which in a few left the potential's cell as it was.", "The formation energy is relative to bcc Cs, bcc K, bcc Na and trigonal Se.", "Our list of phases has no other structure of this formula, so none was compared.", "The gap in r²SCAN+rVV10 is typically 20 to 30% too narrow, by our tests."], "structure": {"cell": {"a": 7.313, "b": 16.366, "c": 7.18}, "sites": [["Cs", "8j", 0.2473, 0.3234, 0], ["K", "4a", 0, 0, 0.25], ["Na", "4b", 0.5, 0, 0.25], ["Se", "8j", 0.2251, 0.6048, 0]], "relaxed_in": "r²SCAN+rVV10", "before_relaxation": {"source": "a calculated one from the Alexandria database", "space_group": "Ibam", "cell": {"a": 7.511, "b": 16.67, "c": 7.292}, "sites": [["Cs", "8j", 0.2355, 0.323, 0], ["K", "4a", 0, 0, 0.25], ["Na", "4b", 0.5, 0, 0.25], ["Se", "8j", 0.2253, 0.6047, 0]]}}, "values": {"formation_energy_eV_per_atom": -1.318, "energy_above_hull_meV_per_atom": 21, "cohesive_energy_eV_per_atom": 2.82, "band_gap_eV": 2.67, "gap_is_direct": false, "least_direct_gap_eV": 2.71, "density_g_per_cm3": 3.76, "volume_Å3_per_atom": 35.8, "magnetic_order": "none", "dimensions_of_bonding": 3, "is_polar": false, "nearest_neighbours_Å": {"Na–Se": 2.98, "K–Se": 3.19, "Cs–Se": 3.58}, "neighbours": {"Cs": "5 Se at 3.58 to 4.03 Å, 2 Na at 3.85 Å and 2 K at 3.87 Å [1 more Se at 4.61 Å]", "K": "4 Se at 3.19 Å [KSe₄ tetrahedron, angles 102 to 115°]", "Na": "4 Se at 2.98 Å [NaSe₄ tetrahedron, angles 106 to 113°]", "Se": "2 Na at 2.98 Å, 2 K at 3.19 Å and 5 Cs at 3.58 to 4.03 Å"}, "shortest_distances_of_other_pairs_Å": {"K–K": 3.59, "Na–Na": 3.59, "K–Na": 3.66}, "lowest_mixture_of_other_formulas": [{"formula": "CsKSe", "space_group": "Pnma", "share_of_atoms": 0.5, "formation_energy_eV_per_atom": -1.339, "structure_is_from": "OQMD"}, {"formula": "CsNaSe", "space_group": "P4/nmm", "share_of_atoms": 0.5, "formation_energy_eV_per_atom": -1.339, "structure_is_from": "the Materials Project"}], "energy_above_that_mixture_meV_per_atom": 21}, "notes_on_the_results": {"notes": ["Through its 4 Se, Na shares edges with 2 Na. That count leaves out Cs and K.", "No moments survive from a start with parallel spins.", "The band gap is indirect, from the zone-boundary point k = (0, 1, 0) to Γ. The least direct gap lies at Γ. Here k is in the reciprocal axes of the conventional cell."], "on_the_method": {"known_error": "On compounds with a large volume per atom in our tests, it missed measured formation enthalpies by 0.06 eV per atom and volumes by 1.7% on average. Its competing phases and elements may have used any of our builds. Put on one zero, their energies agreed within 0.13 meV per atom in nine of ten, but about one magnetic run in fifty ended in another state."}}, "run_times": {"relaxation_and_ground_state": ["The learned potential PET-MAD, first guess at the structure, which DFT may not use (12 atoms): 10 s on 4 vCPUs (Intel Xeon).", "r²SCAN+rVV10 single point (12 atoms, 24 k-points, spin-polarised): 34 s on 4 vCPUs (Intel Xeon).", "r²SCAN+rVV10 relaxation (12 atoms, 24 k-points, 6 steps): 51 s on 4 vCPUs (Intel Xeon).", "r²SCAN+rVV10 relaxation (12 atoms, 96 k-points, 2 steps): 11 s on 16 vCPUs (Intel Xeon).", "r²SCAN+rVV10 single point with band energies (12 atoms, 32 k-points, bands at 30 k-points): 8 s on 16 vCPUs (Intel Xeon).", "r²SCAN+rVV10 single point with band energies (12 atoms, 32 k-points, bands at 8 k-points): 21 s on 4 vCPUs (Intel Xeon).", "Together these used 13 vCPU-minutes."]}}